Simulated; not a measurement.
{"formula": "MnIn(BF4)F2", "space_group": "C2", "property": "orbital make-up of the electronic states", "method": {"name": "r²SCAN+U (U = 1.7 eV on Mn), with Löwdin's projections of the states", "program": "our DFT code", "known_error": "In our tests on eleven compounds of Cr to Ni, VASP's U, which acts on other orbitals than our DFT code's, gave the d states 1 to 9 points more of the valence edge, in one made the lowest empty state another band's, and moved the d states' centre up by up to 0.4 eV and the anion's p down by up to 0.6 in the five where those were compared, while another choice of orbitals often changes a share by 10 to 60% of itself."}, "notes": ["Our DFT code projects the states on free atoms' orbitals, made orthogonal by Löwdin's method, and our own script averages over energy, so counts and shares are approximate.", "A shell's centre is the mean energy of the middle 80% of its filled states, over all its element's atoms, and its marks are the means around their 10% and 90% points. Its count includes its share of the bonds, so a formally empty shell has one too.", "What a shell has below the lowest energy that is counted, as in the 2s bands of N, O and F, is left out, so its count can be short.", "Energies are from the valence-band top, and states are counted down to −12 eV, or −17 for In 5s. A shell may have gaps between its marks, so its centre is a mean and needn't be a level. Weight in a distant band can pull a mark far out, and the centre too.", "The U lowers the filled states of the shell that it acts on and raises the empty ones, so these figures depend on its size.", "The shares of the highest filled and the lowest empty state are means over any states that are degenerate with them. Those within 0.3 eV can differ, since a flatter band nearby can outweigh that state.", "The rest of the states lies in shells that aren't named, such as most elements' outer s, or in no orbital, as between the atoms. Most metals' empty p shells aren't projected on, so their neighbours' counts and shares take in part of that weight.", "These states are calculated without spin–orbit coupling, which would split In 5p.", "The remaining notes are on the crystal's structure and ground state.", "In our tests on five chlorides and bromides, the gap in r²SCAN with a U was up to 1.5 eV too narrow. We have tested no fluoride, whose gap may be several eV too narrow.", "r²SCAN+U can choose the wrong magnetic order, or give one to a crystal that really has none."], "caution": "The crystal's structure or ground state is in some doubt; see the notes after the results.", "structure": {"cell": {"a": 5.193, "b": 9.758, "c": 6.492, "beta": 103.93}, "sites": [["Mn", "2a", 0, 0, 0], ["In", "2b", 0, 0.6518, 0.5], ["B", "2a", 0, 0.3004, 0], ["F", "4c", 0.1141, 0.214, 0.8731], ["F", "4c", 0.1992, 0.3829, 0.1244], ["F", "4c", 0.2428, 0.4958, 0.7261]], "relaxed_in": "r²SCAN+U (U = 1.7 eV on Mn)", "starting_structure": "a calculated one from the Alexandria database"}, "values": {"filled_shells": {"Mn 3d": {"electrons_per_atom": 5.1, "centre_eV": -2.73, "lower_mark_eV": -5.4, "upper_mark_eV": -1.1}, "In 5s": {"electrons_per_atom": 1.9, "centre_eV": -1.07, "lower_mark_eV": -5.3, "upper_mark_eV": -0.1}, "In 5p": {"electrons_per_atom": 0.4, "centre_eV": -3.15, "lower_mark_eV": -6.1, "upper_mark_eV": -0.2}, "B 2p": {"electrons_per_atom": 0.8, "centre_eV": -8.25, "lower_mark_eV": -8.5, "upper_mark_eV": -7.1}, "F 2p": {"electrons_per_atom": 5.6, "centre_eV": -5.27, "lower_mark_eV": -8.5, "upper_mark_eV": -3.2}}, "shares_within_0.3_eV_of_the_valence_band_top_percent": {"In 5s": 58, "F 2p": 22, "Mn 3d": 10, "In 5p": 6, "the rest": 4}, "shares_within_0.3_eV_of_the_conduction_band_bottom_percent": {"In 5p": 83, "F 2p": 5, "Mn 3d": 3, "B 2p": 1, "the rest": 8}, "shares_of_the_highest_filled_state_percent": {"In 5s": 49, "F 2p": 23, "Mn 3d": 16, "In 5p": 6, "the rest": 5}, "shares_of_the_lowest_empty_state_percent": {"In 5p": 66, "F 2p": 5, "Mn 3d": 2, "the rest": 27}, "other_spins_edge_below_the_valence_band_top_eV": 0.24, "other_spins_edge_above_the_conduction_band_bottom_eV": 0.03, "top_and_bottom_have_opposite_spins": false}, "ground_state": {"method": "r²SCAN+U", "program": "our DFT code", "energy_above_hull_meV_per_atom": 120, "magnetic_order": "ferromagnetic", "kind_of_order_is_decided_in_this_method": false}, "notes_on_the_results": {"notes": ["The remaining notes are on the crystal's structure and ground state.", "The magnetic order is undecided, since the lowest states are too close to rank with confidence.", "The gap depends on the order: in r²SCAN+U and on the same k-points, another state, with opposed spins and no net moment, has a gap that is 0.08 eV wider."]}, "run_times": {"this_property": ["Our DFT code, r²SCAN+U single point with density of states (9 atoms, 144 k-points, 1,521-point k-mesh for the density of states, spin-polarised): 66 s on 16 vCPUs (AMD EPYC)."]}}